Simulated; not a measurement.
{"formula": "Ti3O", "space_group": "P-31c", "property": "dilute substitutional solute", "of": {"solute": "Rh"}, "method": {"name": "r²SCAN supercell, relaxed in a fixed cell and corrected for its strain", "program": "dft", "known_error": "In pure non-magnetic metals, plain r²SCAN missed 22 measured heats of solution by 0.13 eV on average and up to 0.5, 32 changes of volume by 0.6 Å³ and up to 3.8, with transition metals' the worst, and 18 bindings with a vacancy by 0.07 eV and up to 0.2, and all three heats at saturation were 0.3 to 0.7 eV too high; no compound was checked."}, "notes": ["One atom of Rh took the place of one of Ti or O in a supercell of 64 atoms that repeats every 9.5 Å, and the atoms were relaxed in the fixed cell. Each of three unlike sites was calculated.", "An element's sites are numbered in the order in which the structure lists them.", "The remaining notes are on the crystal's structure and ground state.", "A real form can lie above another if it is made at high pressure or temperature. DFT can also misrank two forms, as r²SCAN puts rutile above anatase, and hcp Co above bcc."], "caution": "The crystal's structure or ground state is in some doubt; see the notes after the results.", "values": {"replaces": "Ti", "heat_of_solution_from_its_element_eV": 0.39, "chemical_potential_of_the_replaced_atom_for_that_heat_from_its_element_eV": -0.14, "heat_of_solution_at_saturation_eV": 2.11, "change_of_volume_Å3_per_solute_atom": 0.9}, "structure": {"cell": {"a": 5.133, "c": 9.467}, "sites": [["Ti", "12i", -0.0066, 0.3273, 0.6174], ["O", "2a", 0, 0, 0.25], ["O", "2c", "1/3", "2/3", 0.25]], "relaxed_in": "r²SCAN", "starting_structure": "a measured one from the Crystallography Open Database"}, "ground_state": {"method": "r²SCAN", "program": "dft", "energy_above_hull_meV_per_atom": 6, "magnetic_order": "none"}, "notes_on_the_results": {"notes": ["Its heat of solution on Ti is 0.39 eV, counted from fcc Rh (space group Fm-3m). That is for the growth of the host that favours the solute most, with a chemical potential, counted from the element at 0 K, of −0.14 eV for Ti, in equilibrium with solid Ti₂O (structure by analogy). The heat would be 1.50 eV on O1 and 1.56 eV on O2, in the growth that favours each. So those differences needn't be site preferences. The Rh prefers the site of Ti to that of O1 by 1.43 eV where the host is grown poorest in Ti, and the site of Ti to that of O1 by 1.00 eV where it is poorest in O. At saturation the heat on Ti is 2.11 eV, with chemical potentials, counted from the elements at 0 K, of −1.72 eV for Rh and −0.14 eV for Ti, in equilibrium with solid Ti₂O (structure by analogy) and solid Ti₂Rh from the Materials Project. That heat depends on how stable solid Ti₂O really is, for which only a predicted structure was used. The higher the heat at saturation, the less dissolves.", "With the Rh on Ti, relaxing moves the nearest atoms: 2 O by 0.17 Å outwards. The Rh ends 0.55 Å off the site, and as nearest neighbours has 3 Ti at 2.40 to 2.59 Å and 2 O at 2.67 to 2.71 Å. By the cell's stress and the host's bulk modulus, each atom of Rh would swell the crystal by 0.9 Å³, or 7% of a mean atom's volume. The Rh has next to no moment.", "On O1 the Rh would change the volume by +14.3 Å³, ends 1.24 Å off the site, and has 3 Ti at 2.15 to 2.36 Å. On O2 it would change the volume by +14.1 Å³, ends 1.29 Å off the site, and has 3 Ti at 2.15 to 2.37 Å.", "No site between the atoms was calculated. Each cell was relaxed again after the Rh had been pushed 0.3 Å off its place, so that no symmetry could hold it. That lowered the cell's energy by 0.98 eV for the lone Rh on O1 and 1.06 eV for the lone Rh on O2, and the results above are for those forms. A lower form may still have been missed. Zero-point motion and the entropy of vibrations are left out.", "The remaining notes are on the crystal's structure and ground state.", "The crystal lies 6 meV per atom above another structure of this formula, one from our own calculations in space group Cmmm."]}, "run_times": {"this_property": ["Choice of a supercell: 3 s on 16 vCPUs (Intel Xeon).", "r²SCAN single point (16 atoms, 864 k-points): 36 s on 4 vCPUs (Intel Xeon 6975P-C).", "r²SCAN single point, 12 runs: from 15 s (16 atoms, 864 k-points) to 8.7 min (64 atoms, 6×6×6 k-mesh) on 16 vCPUs (AMD EPYC), summing to 41 min.", "r²SCAN relaxation in a fixed cell, 11 runs (64 atoms, 3×3×3 k-mesh): from 49 s (5 steps) to 5.3 min (14 steps) on 16 vCPUs (AMD EPYC), summing to 25 min.", "Together these used 18 vCPU-hours.", "Its runs, timed or not, include those on the perfect crystal, but not any shared ones behind its elements' energies and its competing phases."]}}